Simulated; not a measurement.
{"material": "TaSi₂ on CdZnTe₂(001)", "family": "semiconductors under one contact", "design": {"semiconductor": "CdZnTe2", "face": "(001)", "contact": "TaSi2"}, "name": "TaSi₂ on CdZnTe₂(001)", "semiconductor": "CdZnTe2", "semiconductor_face": "(001)", "contact": "TaSi2", "contact_structure": "CrSi₂ type", "contact_space_group": "P6_222", "spin": "none, so any magnetic order is left out", "terminating_element": null, "segregated_element": null, "method": "Periodic cells of alternating semiconductor and contact, each with two interfaces and its own orientation of the contact, which takes the strain. The learned potential PET-MAD chose each cell's endings and arrangement. Our DFT code then relaxed all but the semiconductor's middle in r²SCAN (PAW, 480 eV). A barrier joins r²SCAN's Fermi level to the bulk's HSE06 band edges through the electrostatic potential in that middle, with spin–orbit coupling in the valence edge. It and the interface energy are means of the cell's two interfaces. The interface energy is against the bulk semiconductor and the strained contact, whose strain energy is the learned potential's, at the chemical potentials given, which are in the middle of any range that is left free, and against the pure element for any added atoms. That with no reservoir has each cell at the potentials that favour it least, of those that the two crystals allow with the difference between the two mixed elements held as given. A relaxation has settled once its forces are under 0.12 eV/Å and the next step promises under 0.03 eV, or once they are under 0.35 eV/Å and two steps have gained under 0.03 eV.", "check_against_measurements": {"summary": "The calculated electron barriers were compared with 84 published values, for cleanly laid metals and a few silicides on 16 semiconductors, and their difference between two semiconductors under one contact was 0.42 eV off (root mean square), or 0.38 eV without two partly finished cases. Diamond, SiC, GaN and ZnO were then set aside, as their barriers had been 0.6 to 1.2 eV off in separate checks of changing the contact, and on the other eleven it was 0.30 eV off, against 0.58 eV for predicting none, with barriers that were 0.16 eV too low on average, and nearly 0.4 eV on ZnS, ZnTe and CdTe. The difference between two contacts on one III–V crystal was worse than predicting none, and so was that between two nitrides or other such compounds on Si or Ge. On Ge, counting a later comparison, six of the seven contacts that were calculated under 0.35 eV measure 0.49 to 0.60. The ordered alloys, InAs, GaSb, AlSb, AlP, BP, BAs, BeTe, CdSe, the polar faces of CdS, compound contacts on any of these but Si and Ge, hole barriers, interface energies and the effect of changing the face are unchecked.", "properties": {"electron barrier": {"bar": "missed, with an error in a change of 0.42 eV, against a bar of 0.40 and 1.50 for predicting no change, once two partly finished cases are counted", "least_change_taken_as_resolved": "0.45 eV"}}, "failed": {"a barrier's change between two contacts on one III–V crystal": "an error in a change of 0.22 eV, against a bar of 0.40 and 0.17 for predicting no change", "a barrier's change between two nitrides or other such compounds on Si or Ge": "an error in a change of 0.36 eV, against a bar of 0.40 and 0.26 for predicting no change"}}, "notes": ["every interface is clean and at 0 K; the search lets the outer 3 to 4 Å of each crystal mix, which for a reactive metal can take up most or all of the contact, as that may be only 11 Å thick", "the search is short and can miss the lowest arrangement, and the barriers have no image lowering or band bending", "the k-mesh is shifted to leave out the zone's centre, so states at a band's very edge aren't sampled; a negative barrier means that the Fermi level lies in the band, and its size is rough", "VASP supplied the band edges' small steps from the k-mesh to the true extrema, and the spin–orbit shift", "the two mixed elements' chemical potentials differ as the energies of formation of CdTe and ZnTe do, or as nearly as the contact allows", "CdZnTe₂ is an ordered crystal, which stands for the alloy with equal parts", "a parent compound's calculated gap is 0.2 to 0.4 eV too narrow, so this crystal's is probably narrower than the real alloy's"], "caution": "Some of these results are doubtful; see the notes after them.", "electron_barrier_eV": 1.08, "hole_barrier_eV": 0.4, "hse06_band_gap_eV": 1.48, "interface_energy_J_per_m2": 1.55, "interface_energy_with_no_reservoir_J_per_m2": 2.15, "values_are": "means over the cells", "cells_without_a_result": 0, "barrier_standard_error_eV": 0.13, "barrier_standard_error_is": "from the difference between a cell's two interfaces", "chemical_potentials_against_the_elements_eV": {"Cd": -0.56, "Zn": -0.56, "Te": -0.56, "Ta": -0.69, "Si": -0.35}, "cells": [{"contact_face": "(10-10)", "contact_strains_percent": [-0.8, -3.6], "area_angstrom2": 119.8, "formula": "Cd24Si75Ta44Te56Zn24", "electron_barrier_eV": 0.84, "hole_barrier_eV": 0.64, "interface_energy_J_per_m2": 1.54, "rough_electron_barriers_at_the_semiconductors_upper_and_lower_faces_from_the_field_in_its_middle_eV": [0.95, 0.73], "k_mesh": [4, 2, 1], "largest_force_eV_per_angstrom": 0.037, "relaxation_settled": true, "thickest_mixed_layer_angstrom": 0.0, "contact_atoms": 119, "contact_atoms_over_3.6_angstrom_from_the_semiconductors": 82, "structure_from_the_learned_potential": {"lattice_angstrom": [[4.468, 4.468, 0.0], [-13.403, 13.403, 0.0], [2.377, -2.32, 42.281]], "species": ["Ta", "Ta", "Ta", "Ta", "Si", "Si", "Si", "Si", "Si", "Si", "Si", "Si", "Si", "Si", "Si", "Si", "Ta", "Ta", "Ta", "Ta", "Ta", "Ta", "Ta", "Ta", "Si", "Si", "Si", "Te", "Te", "Te", "Te", "Te", "Te", "Cd", "Cd", "Cd", "Cd", "Cd", "Cd", "Te", "Te", "Te", "Te", "Te", "Te", "Zn", "Zn", "Zn", "Zn", "Zn", "Zn", "Te", "Te", "Te", "Te", "Te", "Te", "Cd", "Cd", "Cd", "Cd", "Cd", "Cd", "Te", "Te", "Te", "Te", "Te", "Te", "Zn", "Zn", "Zn", "Zn", "Zn", "Zn", "Te", "Te", "Te", "Te", "Te", "Te", "Cd", "Cd", "Cd", "Cd", "Cd", "Cd", "Te", "Te", "Te", "Te", "Te", "Te", "Zn", "Zn", "Zn", "Zn", "Zn", "Zn", "Te", "Te", "Te", "Te", "Te", "Te", "Cd", "Cd", "Cd", "Cd", "Cd", "Cd", "Te", "Te", "Te", "Te", "Te", "Te", "Zn", "Zn", "Zn", "Zn", "Te", "Te", "Te", "Te", "Te", "Te", "Te", "Te", "Zn", "Zn", "Ta", "Ta", "Ta", "Ta", "Ta", "Ta", "Ta", "Ta", "Si", "Si", "Si", "Si", "Si", "Si", "Si", "Si", "Si", "Si", "Si", "Si", "Ta", "Ta", "Ta", "Ta", "Si", "Si", "Si", "Si", "Si", "Si", "Si", "Si", "Si", "Si", "Si", "Si", "Ta", "Ta", "Ta", "Ta", "Ta", "Ta", "Ta", "Ta", "Si", "Si", "Si", "Si", "Si", "Si", "Si", "Si", "Si", "Si", "Si", "Si", "Ta", "Ta", "Ta", "Ta", "Si", "Si", "Si", "Si", "Si", "Si", "Si", "Si", "Si", "Si", "Si", "Si", "Ta", "Ta", "Ta", "Ta", "Ta", "Ta", "Ta", "Ta", "Si", "Si", "Si", "Si", "Si", "Si", "Si", "Si", "Si", "Si", "Si", "Si"], "cartesian_positions_angstrom": [[1.671, 5.259, -16.678], [-1.681, 8.599, -16.678], [-8.372, 15.327, -16.675], [-5.042, 11.972, -16.661], [-8.893, 9.875, -16.026], [-8.968, 12.972, -16.019], [-12.253, 13.225, -15.964], [-5.629, 9.612, -15.906], [-5.568, 6.474, -15.872], [-2.266, 6.263, -15.838], [1.059, 2.914, -15.837], [-2.194, 3.097, -15.809], [3.324, 3.582, -15.384], [-3.345, 10.269, -15.321], [-6.696, 13.67, -15.333], [0.0, 6.926, -15.286], [-7.24, 8.221, -14.626], [-3.98, 7.912, -14.586], [-0.608, 4.551, -14.553], [-10.67, 14.588, -14.587], [-3.88, 4.839, -14.556], [-7.395, 11.317, -14.587], [-0.47, 1.385, -14.524], [-10.476, 11.574, -14.554], [-8.454, 15.587, -13.928], [-4.985, 11.722, -13.908], [-12.251, 13.262, -12.975], [-1.76, 8.671, -12.883], [1.771, 4.903, -12.877], [-9.063, 9.709, -12.819], [-8.73, 13.148, -12.798], [-5.594, 8.293, -12.36], [-2.257, 4.481, -12.3], [-11.157, 15.655, -11.686], [-6.49, 10.983, -11.497], [-2.229, 10.616, -10.874], [-2.16, 6.827, -10.774], [-11.278, 11.988, -10.851], [2.234, 6.599, -10.698], [-9.12, 15.625, -9.445], [-4.533, 11.213, -9.396], [0.212, 2.176, -9.423], [-8.882, 11.272, -9.4], [-4.458, 6.664, -9.156], [0.014, 6.665, -9.062], [-4.482, 13.52, -7.891], [-8.93, 13.446, -7.872], [0.018, 8.93, -7.72], [-4.493, 8.99, -7.837], [-0.007, -0.045, -7.899], [0.012, 4.31, -7.817], [-6.702, 13.403, -6.376], [-11.169, 13.403, -6.376], [-2.234, 8.936, -6.376], [-6.702, 8.936, -6.376], [2.234, 4.468, -6.376], [-2.234, 4.468, -6.376], [-6.702, 11.169, -4.653], [-11.169, 11.169, -4.653], [-2.234, 6.702, -4.653], [-6.702, 6.702, -4.653], [-11.169, 15.637, -4.653], [2.234, 6.702, -4.653], [-4.468, 11.169, -2.929], [-8.936, 11.169, -2.929], [0.0, 6.702, -2.929], [-4.468, 6.702, -2.929], [-8.936, 15.637, -2.929], [0.0, 2.234, -2.929], [-4.468, 13.403, -1.464], [-8.936, 13.403, -1.464], [0.0, 8.936, -1.464], [-4.468, 8.936, -1.464], [0.0, 0.0, -1.464], [0.0, 4.468, -1.464], [-6.702, 13.403, 0.0], [-11.169, 13.403, 0.0], [-2.234, 8.936, 0.0], [-6.702, 8.936, 0.0], [2.234, 4.468, 0.0], [-2.234, 4.468, 0.0], [-6.702, 11.169, 1.724], [-11.169, 11.169, 1.724], [-2.234, 6.702, 1.724], [-6.702, 6.702, 1.724], [-11.169, 15.637, 1.724], [2.234, 6.702, 1.724], [-4.468, 11.169, 3.447], [-8.936, 11.169, 3.447], [0.0, 6.702, 3.447], [-4.468, 6.702, 3.447], [-8.936, 15.637, 3.447], [0.0, 2.234, 3.447], [-4.468, 13.403, 4.912], [-8.936, 13.403, 4.912], [0.0, 8.936, 4.912], [-4.468, 8.936, 4.912], [0.0, 0.0, 4.912], [0.0, 4.468, 4.912], [-6.702, 13.403, 6.376], [-11.169, 13.403, 6.376], [-2.234, 8.936, 6.376], [-6.702, 8.936, 6.376], [2.234, 4.468, 6.376], [-2.234, 4.468, 6.376], [-6.633, 11.163, 8.057], [-11.457, 11.163, 8.073], [-2.15, 6.724, 8.134], [-6.458, 6.709, 8.1], [-11.208, 15.643, 8.142], [2.219, 6.702, 8.115], [-9.018, 10.871, 9.638], [-4.335, 6.764, 9.904], [-0.036, 2.011, 9.865], [-4.371, 11.218, 9.759], [0.058, 6.916, 9.917], [-9.028, 15.62, 10.018], [-0.153, 4.461, 10.309], [-8.985, 13.191, 10.648], [-4.409, 9.027, 11.176], [-8.752, 8.822, 11.318], [-6.578, 9.074, 12.832], [-1.278, 4.752, 13.039], [-8.512, 12.644, 13.328], [1.658, 2.44, 13.381], [-4.57, 5.809, 13.395], [-11.628, 12.288, 13.416], [-3.055, 9.538, 13.609], [-5.66, 13.077, 13.631], [0.166, 6.617, 14.246], [-9.491, 16.386, 14.574], [-6.449, 7.418, 15.2], [-6.72, 10.729, 15.198], [-3.098, 4.257, 15.255], [-9.856, 10.887, 15.288], [-10.1, 13.933, 15.298], [0.094, 3.907, 15.311], [0.378, 0.859, 15.338], [-3.34, 7.353, 15.331], [2.44, 4.614, 16.016], [-0.979, 8.017, 16.032], [-7.719, 14.663, 16.058], [-4.352, 11.316, 16.039], [-1.477, 2.434, 16.44], [-8.16, 9.131, 16.515], [-5.018, 9.034, 16.532], [-1.625, 5.704, 16.619], [-4.799, 5.79, 16.654], [-8.344, 12.375, 16.663], [-11.483, 12.468, 16.728], [1.721, 2.348, 16.739], [0.722, 6.29, 17.322], [-9.346, 16.337, 17.407], [-2.678, 9.644, 17.383], [-6.009, 12.995, 17.393], [-6.634, 10.595, 17.92], [-6.518, 7.573, 17.928], [-3.126, 4.204, 17.964], [0.057, 3.906, 17.979], [0.177, 0.87, 18.004], [-9.852, 10.894, 17.991], [-9.972, 13.963, 18.009], [-3.269, 7.269, 17.998], [-7.683, 14.667, 18.644], [2.37, 4.631, 18.633], [-0.959, 7.964, 18.623], [-4.342, 11.321, 18.609], [-8.337, 12.326, 19.419], [1.72, 2.294, 19.454], [-1.628, 5.637, 19.419], [-4.995, 8.979, 19.394], [-11.493, 12.532, 19.448], [-1.44, 2.49, 19.439], [-4.791, 5.83, 19.414], [-8.142, 9.188, 19.397], [-6.006, 12.992, 20.159], [-9.356, 16.35, 20.192], [0.7, 6.291, 20.162], [-2.66, 9.639, 20.154], [-10.043, 14.056, 20.857], [0.01, 4.005, 20.85], [-3.341, 7.351, 20.832], [-6.69, 10.7, 20.817], [-9.786, 10.811, 20.838], [0.265, 0.769, 20.857], [-3.082, 4.111, 20.836], [-6.439, 7.46, 20.815], [-7.679, 14.672, 21.498], [2.37, 4.616, 21.509], [-0.979, 7.968, 21.49], [-4.332, 11.32, 21.474], [-8.295, 12.308, 22.145], [1.757, 2.256, 22.177], [-1.595, 5.606, 22.157], [-4.942, 8.955, 22.127], [-11.537, 12.57, 22.169], [-1.483, 2.515, 22.162], [-4.831, 5.867, 22.142], [-8.181, 9.217, 22.13], [-9.357, 16.347, 22.838], [0.698, 6.29, 22.83], [-2.653, 9.645, 22.808], [-6.002, 12.998, 22.807], [-10.013, 14.01, 23.589], [0.04, 3.954, 23.587], [-3.313, 7.312, 23.565], [-6.658, 10.665, 23.546], [0.238, 0.804, 23.592], [-3.12, 4.154, 23.576], [-6.467, 7.513, 23.545], [-9.814, 10.862, 23.56], [-7.676, 14.674, 24.343], [2.373, 4.609, 24.383], [-0.988, 7.964, 24.353], [-4.33, 11.329, 24.339], [1.658, 2.301, 25.049], [-1.686, 5.656, 25.012], [-5.015, 9.032, 24.963], [-8.372, 12.386, 24.992], [-11.444, 12.505, 25.033], [-1.379, 2.441, 25.039], [-4.749, 5.786, 24.995], [-8.105, 9.159, 24.976]]}, "structure_relaxed_in_r2scan": {"lattice_angstrom": [[4.468, 4.468, 0.0], [-13.403, 13.403, 0.0], [2.367, -2.356, 42.422]], "species": ["Ta", "Ta", "Ta", "Ta", "Si", "Si", "Si", "Si", "Si", "Si", "Si", "Si", "Si", "Si", "Si", "Si", "Ta", "Ta", "Ta", "Ta", "Ta", "Ta", "Ta", "Ta", "Si", "Si", "Si", "Te", "Te", "Te", "Te", "Te", "Te", "Cd", "Cd", "Cd", "Cd", "Cd", "Cd", "Te", "Te", "Te", "Te", "Te", "Te", "Zn", "Zn", "Zn", "Zn", "Zn", "Zn", "Te", "Te", "Te", "Te", "Te", "Te", "Cd", "Cd", "Cd", "Cd", "Cd", "Cd", "Te", "Te", "Te", "Te", "Te", "Te", "Zn", "Zn", "Zn", "Zn", "Zn", "Zn", "Te", "Te", "Te", "Te", "Te", "Te", "Cd", "Cd", "Cd", "Cd", "Cd", "Cd", "Te", "Te", "Te", "Te", "Te", "Te", "Zn", "Zn", "Zn", "Zn", "Zn", "Zn", "Te", "Te", "Te", "Te", "Te", "Te", "Cd", "Cd", "Cd", "Cd", "Cd", "Cd", "Te", "Te", "Te", "Te", "Te", "Te", "Zn", "Zn", "Zn", "Zn", "Te", "Te", "Te", "Te", "Te", "Te", "Te", "Te", "Zn", "Zn", "Ta", "Ta", "Ta", "Ta", "Ta", "Ta", "Ta", "Ta", "Si", "Si", "Si", "Si", "Si", "Si", "Si", "Si", "Si", "Si", "Si", "Si", "Ta", "Ta", "Ta", "Ta", "Si", "Si", "Si", "Si", "Si", "Si", "Si", "Si", "Si", "Si", "Si", "Si", "Ta", "Ta", "Ta", "Ta", "Ta", "Ta", "Ta", "Ta", "Si", "Si", "Si", "Si", "Si", "Si", "Si", "Si", "Si", "Si", "Si", "Si", "Ta", "Ta", "Ta", "Ta", "Si", "Si", "Si", "Si", "Si", "Si", "Si", "Si", "Si", "Si", "Si", "Si", "Ta", "Ta", "Ta", "Ta", "Ta", "Ta", "Ta", "Ta", "Si", "Si", "Si", "Si", "Si", "Si", "Si", "Si", "Si", "Si", "Si", "Si"], "cartesian_positions_angstrom": [[1.676, 5.303, -16.776], [-1.686, 8.648, -16.776], [-8.371, 15.372, -16.748], [-5.023, 12.018, -16.772], [-8.904, 9.93, -16.096], [-8.943, 12.994, -16.092], [-12.252, 13.286, -16.026], [-5.62, 9.641, -15.978], [-5.567, 6.523, -15.938], [-2.256, 6.296, -15.911], [1.072, 2.957, -15.899], [-2.197, 3.179, -15.915], [3.328, 3.642, -15.481], [-3.342, 10.302, -15.437], [-6.674, 13.697, -15.399], [0.011, 6.972, -15.417], [-7.216, 8.241, -14.67], [-3.972, 7.943, -14.623], [-0.616, 4.616, -14.606], [-10.667, 14.635, -14.634], [-3.871, 4.881, -14.599], [-7.416, 11.33, -14.632], [-0.478, 1.441, -14.582], [-10.456, 11.648, -14.613], [-8.462, 15.679, -14.019], [-5.004, 11.778, -14.046], [-12.27, 13.36, -12.973], [-1.762, 8.704, -12.898], [1.785, 4.921, -12.941], [-9.094, 9.744, -12.857], [-8.703, 13.197, -12.851], [-5.587, 8.281, -12.399], [-2.25, 4.445, -12.364], [-11.041, 15.66, -11.693], [-6.459, 11.027, -11.57], [-2.21, 10.615, -10.842], [-2.147, 6.817, -10.816], [-11.323, 12.075, -10.837], [2.244, 6.559, -10.687], [-9.104, 15.616, -9.397], [-4.537, 11.208, -9.409], [0.224, 2.173, -9.425], [-8.891, 11.271, -9.437], [-4.426, 6.658, -9.161], [0.009, 6.653, -9.076], [-4.486, 13.539, -7.902], [-8.928, 13.411, -7.867], [0.021, 8.924, -7.728], [-4.497, 8.994, -7.841], [-0.01, -0.038, -7.887], [0.008, 4.291, -7.819], [-6.702, 13.403, -6.376], [-11.169, 13.403, -6.376], [-2.234, 8.936, -6.376], [-6.702, 8.936, -6.376], [2.234, 4.468, -6.376], [-2.234, 4.468, -6.376], [-6.702, 11.169, -4.653], [-11.169, 11.169, -4.653], [-2.234, 6.702, -4.653], [-6.702, 6.702, -4.653], [-11.169, 15.637, -4.653], [2.234, 6.702, -4.653], [-4.468, 11.169, -2.929], [-8.936, 11.169, -2.929], [0.0, 6.702, -2.929], [-4.468, 6.702, -2.929], [-8.936, 15.637, -2.929], [0.0, 2.234, -2.929], [-4.468, 13.403, -1.464], [-8.936, 13.403, -1.464], [0.0, 8.936, -1.464], [-4.468, 8.936, -1.464], [0.0, 0.0, -1.464], [0.0, 4.468, -1.464], [-6.702, 13.403, 0.0], [-11.169, 13.403, 0.0], [-2.234, 8.936, 0.0], [-6.702, 8.936, 0.0], [2.234, 4.468, 0.0], [-2.234, 4.468, 0.0], [-6.702, 11.169, 1.724], [-11.169, 11.169, 1.724], [-2.234, 6.702, 1.724], [-6.702, 6.702, 1.724], [-11.169, 15.637, 1.724], [2.234, 6.702, 1.724], [-4.468, 11.169, 3.447], [-8.936, 11.169, 3.447], [0.0, 6.702, 3.447], [-4.468, 6.702, 3.447], [-8.936, 15.637, 3.447], [0.0, 2.234, 3.447], [-4.468, 13.403, 4.912], [-8.936, 13.403, 4.912], [0.0, 8.936, 4.912], [-4.468, 8.936, 4.912], [0.0, 0.0, 4.912], [0.0, 4.468, 4.912], [-6.702, 13.403, 6.376], [-11.169, 13.403, 6.376], [-2.234, 8.936, 6.376], [-6.702, 8.936, 6.376], [2.234, 4.468, 6.376], [-2.234, 4.468, 6.376], [-6.664, 11.163, 8.059], [-11.467, 11.161, 8.062], [-2.157, 6.722, 8.136], [-6.468, 6.707, 8.096], [-11.23, 15.64, 8.13], [2.193, 6.702, 8.102], [-9.039, 10.902, 9.648], [-4.35, 6.738, 9.899], [-0.054, 1.988, 9.833], [-4.386, 11.207, 9.739], [0.049, 6.893, 9.928], [-9.039, 15.642, 9.989], [-0.168, 4.433, 10.335], [-8.992, 13.221, 10.671], [-4.417, 9.006, 11.158], [-8.757, 8.825, 11.29], [-6.587, 9.069, 12.836], [-1.296, 4.611, 13.018], [-8.489, 12.675, 13.35], [1.612, 2.455, 13.363], [-4.485, 5.746, 13.408], [-11.615, 12.295, 13.419], [-3.005, 9.516, 13.531], [-5.63, 13.031, 13.624], [0.299, 6.549, 14.184], [-9.513, 16.429, 14.553], [-6.425, 7.444, 15.209], [-6.694, 10.709, 15.209], [-3.075, 4.211, 15.274], [-9.799, 10.906, 15.299], [-10.088, 13.951, 15.309], [0.06, 3.918, 15.298], [0.395, 0.872, 15.339], [-3.384, 7.414, 15.32], [2.434, 4.627, 15.997], [-0.982, 8.004, 16.035], [-7.703, 14.699, 16.092], [-4.334, 11.337, 16.116], [-1.406, 2.404, 16.573], [-8.133, 9.138, 16.548], [-5.052, 9.069, 16.576], [-1.656, 5.744, 16.601], [-4.789, 5.779, 16.669], [-8.348, 12.419, 16.666], [-11.45, 12.476, 16.735], [1.726, 2.381, 16.736], [0.707, 6.312, 17.342], [-9.333, 16.359, 17.449], [-2.678, 9.64, 17.428], [-6.004, 13.008, 17.43], [-6.623, 10.61, 17.946], [-6.527, 7.577, 17.951], [-3.136, 4.218, 17.972], [0.066, 3.919, 17.981], [0.188, 0.889, 18.008], [-9.843, 10.923, 17.999], [-9.959, 13.976, 18.014], [-3.267, 7.25, 18.003], [-7.674, 14.685, 18.675], [2.371, 4.642, 18.638], [-0.961, 7.966, 18.636], [-4.346, 11.329, 18.658], [-8.313, 12.349, 19.449], [1.721, 2.318, 19.468], [-1.619, 5.633, 19.438], [-4.989, 8.988, 19.42], [-11.498, 12.552, 19.463], [-1.458, 2.507, 19.44], [-4.814, 5.836, 19.44], [-8.148, 9.198, 19.419], [-5.998, 13.009, 20.239], [-9.352, 16.362, 20.242], [0.698, 6.302, 20.231], [-2.666, 9.648, 20.228], [-10.052, 14.08, 20.902], [-0.002, 4.019, 20.886], [-3.36, 7.362, 20.877], [-6.7, 10.717, 20.87], [-9.772, 10.832, 20.888], [0.278, 0.776, 20.891], [-3.077, 4.117, 20.881], [-6.435, 7.47, 20.872], [-7.676, 14.686, 21.545], [2.372, 4.625, 21.546], [-0.984, 7.973, 21.528], [-4.332, 11.329, 21.546], [-8.28, 12.308, 22.186], [1.758, 2.259, 22.21], [-1.596, 5.598, 22.194], [-4.938, 8.95, 22.175], [-11.537, 12.594, 22.208], [-1.492, 2.53, 22.196], [-4.847, 5.88, 22.184], [-8.192, 9.24, 22.181], [-9.359, 16.36, 22.849], [0.689, 6.298, 22.838], [-2.654, 9.646, 22.846], [-6.006, 13.013, 22.853], [-10.018, 14.045, 23.654], [0.032, 3.975, 23.639], [-3.32, 7.317, 23.62], [-6.66, 10.679, 23.61], [0.232, 0.812, 23.643], [-3.117, 4.144, 23.634], [-6.47, 7.517, 23.616], [-9.808, 10.873, 23.627], [-7.672, 14.683, 24.388], [2.366, 4.623, 24.432], [-0.993, 7.972, 24.396], [-4.332, 11.34, 24.398], [1.646, 2.332, 25.119], [-1.712, 5.673, 25.097], [-5.017, 9.034, 25.053], [-8.381, 12.406, 25.078], [-11.435, 12.518, 25.114], [-1.385, 2.452, 25.12], [-4.734, 5.785, 25.086], [-8.103, 9.171, 25.073]]}}, {"contact_face": "(10-10)", "contact_strains_percent": [-0.8, -3.6], "area_angstrom2": 119.8, "formula": "Cd23Si77Ta44Te56Zn24", "electron_barrier_eV": 1.26, "hole_barrier_eV": 0.21, "interface_energy_J_per_m2": 1.54, "rough_electron_barriers_at_the_semiconductors_upper_and_lower_faces_from_the_field_in_its_middle_eV": [1.58, 0.95], "depth_of_the_deepest_atom_whose_bonding_differs_from_the_bulks_angstrom": 3.4, "k_mesh": [4, 2, 1], "largest_force_eV_per_angstrom": 0.104, "relaxation_settled": true, "thickest_mixed_layer_angstrom": 1.1, "contact_atoms": 121, "contact_atoms_over_3.6_angstrom_from_the_semiconductors": 76, "structure_from_the_learned_potential": {"lattice_angstrom": [[-4.468, 4.468, 0.0], [-13.403, -13.403, 0.0], [-4.648, -4.489, 42.294]], "species": ["Ta", "Ta", "Ta", "Ta", "Si", "Si", "Si", "Si", "Si", "Si", "Si", "Si", "Si", "Si", "Si", "Si", "Ta", "Ta", "Ta", "Ta", "Ta", "Ta", "Ta", "Ta", "Si", "Si", "Si", "Te", "Te", "Te", "Te", "Te", "Te", "Cd", "Te", "Cd", "Cd", "Cd", "Cd", "Te", "Te", "Te", "Te", "Te", "Te", "Zn", "Zn", "Zn", "Zn", "Zn", "Zn", "Te", "Te", "Te", "Te", "Te", "Te", "Cd", "Cd", "Cd", "Cd", "Cd", "Cd", "Te", "Te", "Te", "Te", "Te", "Te", "Zn", "Zn", "Zn", "Zn", "Zn", "Zn", "Te", "Te", "Te", "Te", "Te", "Te", "Cd", "Cd", "Cd", "Cd", "Cd", "Cd", "Te", "Te", "Te", "Te", "Te", "Te", "Zn", "Zn", "Zn", "Zn", "Zn", "Zn", "Te", "Te", "Te", "Te", "Te", "Te", "Cd", "Cd", "Cd", "Cd", "Cd", "Cd", "Te", "Te", "Te", "Te", "Te", "Te", "Zn", "Zn", "Zn", "Te", "Te", "Te", "Te", "Te", "Te", "Si", "Te", "Zn", "Zn", "Zn", "Si", "Ta", "Ta", "Ta", "Ta", "Ta", "Ta", "Ta", "Ta", "Si", "Si", "Si", "Si", "Si", "Si", "Si", "Si", "Si", "Si", "Si", "Si", "Ta", "Ta", "Ta", "Ta", "Si", "Si", "Si", "Si", "Si", "Si", "Si", "Si", "Si", "Si", "Si", "Si", "Ta", "Ta", "Ta", "Ta", "Ta", "Ta", "Ta", "Ta", "Si", "Si", "Si", "Si", "Si", "Si", "Si", "Si", "Si", "Si", "Si", "Si", "Ta", "Ta", "Ta", "Ta", "Si", "Si", "Si", "Si", "Si", "Si", "Si", "Si", "Si", "Si", "Si", "Si", "Ta", "Ta", "Ta", "Ta", "Ta", "Ta", "Ta", "Ta", "Si", "Si", "Si", "Si", "Si", "Si", "Si", "Si", "Si", "Si", "Si", "Si"], "cartesian_positions_angstrom": [[-9.784, -8.31, -16.78], [-6.455, -4.976, -16.763], [-3.101, -1.623, -16.761], [-13.167, -11.643, -16.716], [-8.558, -1.103, -16.124], [-5.466, -1.027, -16.109], [-8.81, -4.388, -16.101], [-12.115, -7.686, -16.051], [-11.92, -4.478, -16.071], [-5.218, 2.229, -15.944], [-15.282, -7.748, -15.903], [-15.504, -11.006, -15.875], [-1.448, 0.076, -15.606], [-4.791, -3.301, -15.46], [-8.149, -6.716, -15.409], [-11.362, -9.887, -15.304], [-10.472, -5.94, -14.671], [-3.797, 0.61, -14.664], [-6.908, 0.446, -14.678], [-7.168, -2.607, -14.673], [-13.482, -6.146, -14.637], [-10.204, -2.885, -14.653], [-13.756, -9.264, -14.606], [-17.004, -9.446, -14.599], [-6.47, -4.982, -14.064], [-13.005, -11.526, -13.98], [-3.194, -1.791, -13.987], [-11.82, -7.877, -12.923], [-12.062, -4.26, -12.836], [-8.685, -0.874, -12.828], [-8.684, -4.571, -12.8], [-1.609, 0.388, -12.765], [-5.436, -1.19, -12.782], [-4.978, 2.108, -12.441], [-15.408, -9.132, -12.321], [-14.726, -6.296, -11.949], [-11.176, -6.142, -10.562], [-15.483, -11.128, -10.275], [-6.702, -2.323, -9.605], [-4.69, 2.145, -9.468], [-8.735, -6.635, -9.402], [-4.079, -2.344, -9.33], [-13.591, -6.585, -9.266], [-12.977, -11.164, -9.33], [-9.309, -2.28, -9.299], [-13.387, -8.952, -7.866], [-13.429, -4.311, -7.855], [-8.961, -4.524, -7.839], [-8.94, -0.069, -7.813], [-4.453, -0.098, -7.875], [0.004, 0.042, -7.886], [-15.637, -8.936, -6.376], [-11.169, -8.936, -6.376], [-11.169, -4.468, -6.376], [-6.702, -4.468, -6.376], [-6.702, 0.0, -6.376], [-2.234, 0.0, -6.376], [-2.234, 2.234, -4.653], [-15.637, -6.702, -4.653], [-11.169, -6.702, -4.653], [-11.169, -2.234, -4.653], [-6.702, -2.234, -4.653], [-6.702, 2.234, -4.653], [-13.403, -11.169, -2.929], [-13.403, -6.702, -2.929], [-8.936, -6.702, -2.929], [-8.936, -2.234, -2.929], [-4.468, -2.234, -2.929], [-4.468, 2.234, -2.929], [-13.403, -8.936, -1.464], [-13.403, -4.468, -1.464], [-8.936, -4.468, -1.464], [-8.936, 0.0, -1.464], [-4.468, 0.0, -1.464], [0.0, 0.0, -1.464], [-15.637, -8.936, 0.0], [-11.169, -8.936, 0.0], [-11.169, -4.468, 0.0], [-6.702, -4.468, 0.0], [-6.702, 0.0, 0.0], [-2.234, 0.0, 0.0], [-2.234, 2.234, 1.724], [-15.637, -6.702, 1.724], [-11.169, -6.702, 1.724], [-11.169, -2.234, 1.724], [-6.702, -2.234, 1.724], [-6.702, 2.234, 1.724], [-13.403, -11.169, 3.447], [-13.403, -6.702, 3.447], [-8.936, -6.702, 3.447], [-8.936, -2.234, 3.447], [-4.468, -2.234, 3.447], [-4.468, 2.234, 3.447], [-13.403, -8.936, 4.912], [-13.403, -4.468, 4.912], [-8.936, -4.468, 4.912], [-8.936, 0.0, 4.912], [-4.468, 0.0, 4.912], [0.0, 0.0, 4.912], [-15.637, -8.936, 6.376], [-11.169, -8.936, 6.376], [-11.169, -4.468, 6.376], [-6.702, -4.468, 6.376], [-6.702, 0.0, 6.376], [-2.234, 0.0, 6.376], [-2.266, 2.2, 8.112], [-15.603, -6.698, 8.088], [-10.992, -6.654, 8.153], [-11.231, -2.229, 8.166], [-6.744, -2.249, 8.142], [-6.763, 2.219, 8.139], [-8.984, -1.979, 9.813], [-4.477, 2.288, 9.833], [-4.511, -2.508, 9.886], [-13.354, -6.46, 9.804], [-13.369, -11.362, 9.831], [-8.913, -6.619, 10.04], [-13.375, -8.908, 9.856], [-4.626, -0.111, 10.637], [-8.8, -4.217, 11.019], [-8.102, -0.401, 13.188], [-11.728, -3.96, 13.241], [-14.927, -10.515, 13.304], [-11.494, -7.248, 13.312], [-15.2, -7.254, 13.333], [-5.095, 2.816, 13.364], [-8.472, -3.912, 13.424], [-4.695, -0.657, 13.479], [-6.112, -4.312, 13.525], [-7.784, -6.098, 14.361], [-1.058, 0.629, 14.512], [-11.095, -9.47, 14.567], [-9.75, -2.335, 15.108], [-6.764, -2.066, 15.161], [-13.182, -5.698, 15.159], [-13.476, -8.77, 15.179], [-6.464, 1.045, 15.19], [-10.159, -5.41, 15.18], [-3.489, 1.343, 15.221], [-16.513, -9.063, 15.215], [-2.766, -1.074, 15.92], [-9.363, -7.748, 15.911], [-12.811, -11.163, 15.957], [-6.025, -4.415, 15.991], [-8.21, -0.589, 16.546], [-8.334, -3.776, 16.547], [-11.574, -3.953, 16.579], [-5.03, -0.422, 16.603], [-11.668, -7.091, 16.611], [-15.069, -10.464, 16.631], [-14.975, -7.358, 16.628], [-4.933, 2.744, 16.639], [-11.093, -9.46, 17.266], [-7.724, -6.102, 17.285], [-1.065, 0.603, 17.314], [-4.391, -2.744, 17.324], [-3.445, 1.215, 17.914], [-6.78, -2.139, 17.886], [-10.103, -5.476, 17.887], [-13.455, -8.842, 17.911], [-16.555, -8.957, 17.921], [-6.486, 1.104, 17.917], [-9.806, -2.243, 17.868], [-13.19, -5.597, 17.895], [-2.727, -1.068, 18.554], [-6.062, -4.43, 18.56], [-9.412, -7.776, 18.531], [-12.772, -11.131, 18.552], [-5.063, -0.416, 19.366], [-8.4, -3.767, 19.338], [-11.746, -7.121, 19.33], [-15.105, -10.474, 19.355], [-4.865, 2.733, 19.372], [-8.196, -0.62, 19.348], [-11.546, -3.966, 19.333], [-14.905, -7.322, 19.339], [-1.052, 0.6, 20.105], [-4.395, -2.75, 20.102], [-7.736, -6.1, 20.081], [-11.092, -9.453, 20.084], [-3.34, 1.287, 20.773], [-6.683, -2.062, 20.78], [-10.025, -5.414, 20.749], [-13.382, -8.766, 20.751], [-6.579, 1.035, 20.786], [-9.918, -2.316, 20.758], [-13.269, -5.671, 20.746], [-16.631, -9.026, 20.769], [-2.728, -1.074, 21.434], [-6.067, -4.427, 21.422], [-9.414, -7.779, 21.401], [-12.772, -11.13, 21.414], [-5.089, -0.452, 22.099], [-8.433, -3.805, 22.07], [-11.778, -7.163, 22.054], [-15.134, -10.518, 22.072], [-4.834, 2.775, 22.092], [-8.173, -0.573, 22.089], [-11.517, -3.922, 22.062], [-14.875, -7.276, 22.062], [-4.399, -2.74, 22.762], [-7.74, -6.103, 22.732], [-11.092, -9.454, 22.724], [-1.046, 0.598, 22.751], [-6.731, -2.076, 23.531], [-10.072, -5.45, 23.478], [-13.426, -8.798, 23.472], [-3.381, 1.253, 23.499], [-6.544, 1.053, 23.527], [-9.877, -2.295, 23.504], [-13.227, -5.646, 23.471], [-16.582, -8.997, 23.485], [-2.727, -1.073, 24.32], [-6.064, -4.422, 24.22], [-9.421, -7.785, 24.253], [-12.764, -11.127, 24.276], [-5.018, -0.351, 24.979], [-8.358, -3.711, 24.941], [-11.716, -7.105, 24.888], [-15.057, -10.428, 24.91], [-8.239, -0.645, 24.979], [-11.594, -4.002, 24.896], [-14.951, -7.361, 24.912], [-4.898, 2.689, 24.944]]}, "structure_relaxed_in_r2scan": {"lattice_angstrom": [[-4.468, 4.468, 0.0], [-13.403, -13.403, 0.0], [-4.614, -4.562, 42.452]], "species": ["Ta", "Ta", "Ta", "Ta", "Si", "Si", "Si", "Si", "Si", "Si", "Si", "Si", "Si", "Si", "Si", "Si", "Ta", "Ta", "Ta", "Ta", "Ta", "Ta", "Ta", "Ta", "Si", "Si", "Si", "Te", "Te", "Te", "Te", "Te", "Te", "Cd", "Te", "Cd", "Cd", "Cd", "Cd", "Te", "Te", "Te", "Te", "Te", "Te", "Zn", "Zn", "Zn", "Zn", "Zn", "Zn", "Te", "Te", "Te", "Te", "Te", "Te", "Cd", "Cd", "Cd", "Cd", "Cd", "Cd", "Te", "Te", "Te", "Te", "Te", "Te", "Zn", "Zn", "Zn", "Zn", "Zn", "Zn", "Te", "Te", "Te", "Te", "Te", "Te", "Cd", "Cd", "Cd", "Cd", "Cd", "Cd", "Te", "Te", "Te", "Te", "Te", "Te", "Zn", "Zn", "Zn", "Zn", "Zn", "Zn", "Te", "Te", "Te", "Te", "Te", "Te", "Cd", "Cd", "Cd", "Cd", "Cd", "Cd", "Te", "Te", "Te", "Te", "Te", "Te", "Zn", "Zn", "Zn", "Te", "Te", "Te", "Te", "Te", "Te", "Si", "Te", "Zn", "Zn", "Zn", "Si", "Ta", "Ta", "Ta", "Ta", "Ta", "Ta", "Ta", "Ta", "Si", "Si", "Si", "Si", "Si", "Si", "Si", "Si", "Si", "Si", "Si", "Si", "Ta", "Ta", "Ta", "Ta", "Si", "Si", "Si", "Si", "Si", "Si", "Si", "Si", "Si", "Si", "Si", "Si", "Ta", "Ta", "Ta", "Ta", "Ta", "Ta", "Ta", "Ta", "Si", "Si", "Si", "Si", "Si", "Si", "Si", "Si", "Si", "Si", "Si", "Si", "Ta", "Ta", "Ta", "Ta", "Si", "Si", "Si", "Si", "Si", "Si", "Si", "Si", "Si", "Si", "Si", "Si", "Ta", "Ta", "Ta", "Ta", "Ta", "Ta", "Ta", "Ta", "Si", "Si", "Si", "Si", "Si", "Si", "Si", "Si", "Si", "Si", "Si", "Si"], "cartesian_positions_angstrom": [[-9.819, -8.254, -16.876], [-6.486, -4.902, -16.878], [-3.131, -1.519, -16.788], [-13.191, -11.588, -16.808], [-8.578, -1.032, -16.19], [-5.546, -1.004, -16.198], [-8.87, -4.329, -16.178], [-12.184, -7.596, -16.123], [-11.932, -4.392, -16.123], [-5.223, 2.33, -15.992], [-15.276, -7.684, -16.002], [-15.571, -10.974, -15.963], [-1.428, 0.17, -15.61], [-4.832, -3.244, -15.523], [-8.188, -6.628, -15.518], [-11.41, -9.792, -15.552], [-10.557, -5.904, -14.723], [-3.846, 0.635, -14.76], [-6.913, 0.511, -14.754], [-7.23, -2.531, -14.736], [-13.556, -6.087, -14.712], [-10.234, -2.844, -14.715], [-13.803, -9.241, -14.675], [-16.972, -9.331, -14.643], [-6.523, -4.933, -14.195], [-12.375, -11.296, -13.995], [-3.141, -1.701, -13.955], [-11.937, -7.826, -12.97], [-12.106, -4.225, -12.854], [-8.742, -0.787, -12.893], [-8.752, -4.582, -12.863], [-1.637, 0.324, -12.806], [-5.452, -1.137, -12.833], [-4.744, 2.194, -12.468], [-15.372, -9.336, -12.309], [-14.803, -6.428, -11.92], [-11.192, -6.149, -10.55], [-15.478, -11.284, -10.185], [-6.699, -2.345, -9.632], [-4.697, 2.1, -9.476], [-8.733, -6.612, -9.414], [-4.075, -2.359, -9.343], [-13.598, -6.578, -9.266], [-12.951, -11.195, -9.33], [-9.314, -2.267, -9.335], [-13.386, -8.978, -7.859], [-13.433, -4.276, -7.85], [-8.964, -4.489, -7.843], [-8.94, -0.08, -7.822], [-4.462, -0.163, -7.861], [0.011, 0.021, -7.866], [-15.637, -8.936, -6.376], [-11.169, -8.936, -6.376], [-11.169, -4.468, -6.376], [-6.702, -4.468, -6.376], [-6.702, 0.0, -6.376], [-2.234, 0.0, -6.376], [-2.234, 2.234, -4.653], [-15.637, -6.702, -4.653], [-11.169, -6.702, -4.653], [-11.169, -2.234, -4.653], [-6.702, -2.234, -4.653], [-6.702, 2.234, -4.653], [-13.403, -11.169, -2.929], [-13.403, -6.702, -2.929], [-8.936, -6.702, -2.929], [-8.936, -2.234, -2.929], [-4.468, -2.234, -2.929], [-4.468, 2.234, -2.929], [-13.403, -8.936, -1.464], [-13.403, -4.468, -1.464], [-8.936, -4.468, -1.464], [-8.936, 0.0, -1.464], [-4.468, 0.0, -1.464], [0.0, 0.0, -1.464], [-15.637, -8.936, 0.0], [-11.169, -8.936, 0.0], [-11.169, -4.468, 0.0], [-6.702, -4.468, 0.0], [-6.702, 0.0, 0.0], [-2.234, 0.0, 0.0], [-2.234, 2.234, 1.724], [-15.637, -6.702, 1.724], [-11.169, -6.702, 1.724], [-11.169, -2.234, 1.724], [-6.702, -2.234, 1.724], [-6.702, 2.234, 1.724], [-13.403, -11.169, 3.447], [-13.403, -6.702, 3.447], [-8.936, -6.702, 3.447], [-8.936, -2.234, 3.447], [-4.468, -2.234, 3.447], [-4.468, 2.234, 3.447], [-13.403, -8.936, 4.912], [-13.403, -4.468, 4.912], [-8.936, -4.468, 4.912], [-8.936, 0.0, 4.912], [-4.468, 0.0, 4.912], [0.0, 0.0, 4.912], [-15.637, -8.936, 6.376], [-11.169, -8.936, 6.376], [-11.169, -4.468, 6.376], [-6.702, -4.468, 6.376], [-6.702, 0.0, 6.376], [-2.234, 0.0, 6.376], [-2.231, 2.205, 8.094], [-15.589, -6.7, 8.067], [-11.038, -6.655, 8.139], [-11.254, -2.233, 8.158], [-6.726, -2.245, 8.114], [-6.752, 2.225, 8.115], [-8.968, -1.995, 9.79], [-4.46, 2.301, 9.815], [-4.499, -2.501, 9.855], [-13.37, -6.466, 9.82], [-13.354, -11.385, 9.819], [-8.936, -6.652, 10.016], [-13.359, -8.924, 9.842], [-4.604, -0.101, 10.578], [-8.774, -4.246, 10.984], [-8.125, -0.452, 13.176], [-11.754, -3.969, 13.241], [-14.9, -10.5, 13.312], [-11.437, -7.249, 13.331], [-15.261, -7.218, 13.344], [-5.122, 2.798, 13.362], [-8.437, -3.888, 13.445], [-4.726, -0.66, 13.436], [-6.093, -4.31, 13.548], [-7.804, -6.119, 14.313], [-1.059, 0.634, 14.498], [-11.103, -9.458, 14.647], [-9.776, -2.338, 15.13], [-6.761, -2.055, 15.162], [-13.185, -5.718, 15.184], [-13.492, -8.725, 15.199], [-6.508, 1.01, 15.181], [-10.149, -5.381, 15.197], [-3.502, 1.33, 15.207], [-16.522, -9.069, 15.223], [-2.748, -1.068, 15.964], [-9.381, -7.75, 15.958], [-12.824, -11.158, 15.974], [-6.05, -4.422, 16.036], [-8.245, -0.631, 16.547], [-8.348, -3.764, 16.545], [-11.607, -3.972, 16.585], [-5.022, -0.406, 16.586], [-11.671, -7.069, 16.631], [-15.064, -10.45, 16.628], [-15.004, -7.37, 16.639], [-4.938, 2.727, 16.622], [-11.102, -9.452, 17.344], [-7.737, -6.099, 17.344], [-1.07, 0.603, 17.358], [-4.399, -2.753, 17.331], [-3.458, 1.212, 17.924], [-6.796, -2.144, 17.911], [-10.13, -5.484, 17.913], [-13.486, -8.839, 17.913], [-16.549, -8.95, 17.929], [-6.478, 1.096, 17.921], [-9.81, -2.246, 17.888], [-13.183, -5.592, 17.901], [-2.734, -1.073, 18.569], [-6.07, -4.433, 18.59], [-9.425, -7.775, 18.572], [-12.778, -11.13, 18.582], [-5.07, -0.443, 19.381], [-8.409, -3.78, 19.369], [-11.757, -7.131, 19.364], [-15.117, -10.491, 19.371], [-4.871, 2.744, 19.391], [-8.204, -0.602, 19.376], [-11.553, -3.94, 19.356], [-14.913, -7.299, 19.369], [-1.059, 0.596, 20.174], [-4.4, -2.754, 20.186], [-7.744, -6.098, 20.176], [-11.101, -9.45, 20.161], [-3.344, 1.289, 20.81], [-6.685, -2.052, 20.828], [-10.032, -5.394, 20.808], [-13.39, -8.759, 20.797], [-6.588, 1.014, 20.823], [-9.924, -2.325, 20.815], [-13.279, -5.675, 20.796], [-16.644, -9.04, 20.808], [-2.727, -1.078, 21.477], [-6.079, -4.426, 21.492], [-9.426, -7.775, 21.466], [-12.774, -11.13, 21.464], [-5.098, -0.467, 22.138], [-8.456, -3.814, 22.129], [-11.806, -7.173, 22.109], [-15.156, -10.526, 22.114], [-4.82, 2.777, 22.128], [-8.17, -0.569, 22.138], [-11.513, -3.904, 22.12], [-14.864, -7.266, 22.114], [-4.407, -2.749, 22.787], [-7.749, -6.092, 22.78], [-11.1, -9.457, 22.767], [-1.049, 0.594, 22.762], [-6.712, -2.066, 23.603], [-10.079, -5.449, 23.552], [-13.433, -8.81, 23.534], [-3.372, 1.25, 23.561], [-6.561, 1.042, 23.578], [-9.897, -2.289, 23.573], [-13.232, -5.632, 23.546], [-16.592, -8.996, 23.554], [-2.729, -1.083, 24.354], [-6.079, -4.424, 24.332], [-9.43, -7.778, 24.331], [-12.765, -11.128, 24.327], [-5.017, -0.367, 25.044], [-8.362, -3.693, 25.041], [-11.737, -7.105, 24.989], [-15.06, -10.43, 24.996], [-8.255, -0.67, 25.066], [-11.601, -3.998, 24.998], [-14.95, -7.374, 25.008], [-4.921, 2.665, 25.006]]}}, {"contact_face": "(10-10)", "contact_strains_percent": [2.2, -6.5], "area_angstrom2": 119.8, "formula": "Cd24Si73Ta44Te55Zn24", "electron_barrier_eV": 1.13, "hole_barrier_eV": 0.34, "interface_energy_J_per_m2": 1.57, "rough_electron_barriers_at_the_semiconductors_upper_and_lower_faces_from_the_field_in_its_middle_eV": [0.93, 1.33], "depth_of_the_deepest_atom_whose_bonding_differs_from_the_bulks_angstrom": 3.5, "k_mesh": [4, 2, 1], "largest_force_eV_per_angstrom": 0.063, "relaxation_settled": true, "thickest_mixed_layer_angstrom": 0.0, "contact_atoms": 117, "contact_atoms_over_3.6_angstrom_from_the_semiconductors": 78, "structure_from_the_learned_potential": {"lattice_angstrom": [[8.936, 0.0, 0.0], [0.0, 13.403, 0.0], [-0.272, 4.372, 41.862]], "species": ["Si", "Si", "Si", "Si", "Si", "Si", "Si", "Si", "Ta", "Ta", "Ta", "Ta", "Si", "Si", "Si", "Si", "Si", "Si", "Si", "Si", "Si", "Si", "Si", "Si", "Ta", "Ta", "Ta", "Ta", "Ta", "Ta", "Ta", "Ta", "Cd", "Cd", "Te", "Te", "Te", "Te", "Te", "Te", "Te", "Cd", "Cd", "Cd", "Cd", "Te", "Te", "Te", "Te", "Te", "Te", "Zn", "Zn", "Zn", "Zn", "Zn", "Zn", "Te", "Te", "Te", "Te", "Te", "Te", "Cd", "Cd", "Cd", "Cd", "Cd", "Cd", "Te", "Te", "Te", "Te", "Te", "Te", "Zn", "Zn", "Zn", "Zn", "Zn", "Zn", "Te", "Te", "Te", "Te", "Te", "Te", "Cd", "Cd", "Cd", "Cd", "Cd", "Cd", "Te", "Te", "Te", "Te", "Te", "Te", "Zn", "Zn", "Zn", "Zn", "Zn", "Zn", "Te", "Te", "Te", "Te", "Te", "Te", "Cd", "Cd", "Cd", "Cd", "Cd", "Cd", "Te", "Te", "Te", "Te", "Te", "Te", "Zn", "Zn", "Zn", "Zn", "Te", "Te", "Te", "Zn", "Te", "Te", "Te", "Zn", "Si", "Ta", "Ta", "Ta", "Ta", "Ta", "Ta", "Ta", "Ta", "Si", "Si", "Si", "Si", "Si", "Si", "Si", "Si", "Si", "Si", "Si", "Si", "Ta", "Ta", "Ta", "Ta", "Si", "Si", "Si", "Si", "Si", "Si", "Si", "Si", "Si", "Si", "Si", "Si", "Ta", "Ta", "Ta", "Ta", "Ta", "Ta", "Ta", "Ta", "Si", "Si", "Si", "Si", "Si", "Si", "Si", "Si", "Si", "Si", "Si", "Si", "Ta", "Ta", "Ta", "Ta", "Si", "Si", "Si", "Si", "Si", "Si", "Si", "Si", "Si", "Si", "Si", "Si", "Ta", "Ta", "Ta", "Ta", "Ta", "Ta", "Ta", "Ta", "Si", "Si", "Si", "Si"], "cartesian_positions_angstrom": [[5.643, 11.219, -17.358], [1.168, 11.216, -17.352], [3.499, 2.3, -17.348], [7.949, 2.279, -17.335], [7.964, 8.998, -17.318], [5.625, 4.5, -17.296], [3.496, 9.01, -17.289], [1.155, 4.502, -17.278], [2.33, 0.062, -16.801], [6.791, 0.045, -16.718], [2.323, 6.758, -16.676], [6.792, 6.752, -16.644], [1.178, 2.229, -16.081], [3.482, 11.304, -16.082], [5.652, 9.006, -16.038], [3.454, 4.556, -16.018], [7.959, 11.261, -16.034], [7.927, 4.484, -16.016], [1.2, 8.982, -16.028], [5.649, 2.228, -16.021], [0.155, 0.032, -15.425], [0.098, 6.738, -15.334], [4.542, 6.767, -15.313], [4.48, 0.064, -15.327], [3.438, 2.4, -14.687], [1.241, 11.139, -14.688], [7.943, 9.136, -14.667], [5.703, 11.218, -14.677], [5.632, 4.342, -14.637], [7.914, 2.25, -14.632], [1.145, 4.26, -14.545], [3.497, 9.264, -14.554], [6.808, 6.73, -13.521], [2.249, 6.817, -13.485], [3.443, 11.763, -12.998], [1.294, 1.745, -12.986], [7.136, 13.016, -12.894], [3.556, 4.488, -12.63], [0.995, 9.186, -12.608], [5.827, 9.2, -12.59], [7.79, 4.277, -12.555], [5.132, 1.61, -12.396], [6.736, 11.528, -10.363], [2.042, 2.262, -10.189], [6.732, 6.635, -9.892], [4.656, 2.148, -9.465], [0.376, 6.712, -9.374], [4.141, 6.72, -9.402], [4.227, 11.157, -9.344], [0.3, 11.19, -9.338], [8.491, 2.236, -9.194], [0.003, -0.039, -7.841], [8.949, 4.484, -7.853], [8.958, 8.99, -7.878], [4.473, 13.314, -7.851], [4.471, 4.511, -7.892], [4.46, 8.967, -7.856], [6.702, 0.0, -6.376], [6.702, 4.468, -6.376], [6.702, 8.936, -6.376], [2.234, 13.403, -6.376], [2.234, 4.468, -6.376], [2.234, 8.936, -6.376], [6.702, 11.169, -4.653], [6.702, 2.234, -4.653], [6.702, 6.702, -4.653], [2.234, 11.169, -4.653], [2.234, 2.234, -4.653], [2.234, 6.702, -4.653], [0.0, 11.169, -2.929], [8.936, 2.234, -2.929], [0.0, 6.702, -2.929], [4.468, 11.169, -2.929], [4.468, 2.234, -2.929], [4.468, 6.702, -2.929], [0.0, 0.0, -1.464], [8.936, 4.468, -1.464], [8.936, 8.936, -1.464], [4.468, 13.403, -1.464], [4.468, 4.468, -1.464], [4.468, 8.936, -1.464], [6.702, 0.0, 0.0], [6.702, 4.468, 0.0], [6.702, 8.936, 0.0], [2.234, 13.403, 0.0], [2.234, 4.468, 0.0], [2.234, 8.936, 0.0], [6.702, 11.169, 1.724], [6.702, 2.234, 1.724], [6.702, 6.702, 1.724], [2.234, 11.169, 1.724], [2.234, 2.234, 1.724], [2.234, 6.702, 1.724], [0.0, 11.169, 3.447], [8.936, 2.234, 3.447], [0.0, 6.702, 3.447], [4.468, 11.169, 3.447], [4.468, 2.234, 3.447], [4.468, 6.702, 3.447], [0.0, 0.0, 4.912], [8.936, 4.468, 4.912], [8.936, 8.936, 4.912], [4.468, 13.403, 4.912], [4.468, 4.468, 4.912], [4.468, 8.936, 4.912], [6.702, 0.0, 6.376], [6.702, 4.468, 6.376], [6.702, 8.936, 6.376], [2.234, 13.403, 6.376], [2.234, 4.468, 6.376], [2.234, 8.936, 6.376], [6.724, 11.165, 8.105], [6.613, 2.26, 8.11], [6.828, 6.677, 8.084], [2.248, 11.169, 8.109], [2.412, 2.234, 8.13], [1.981, 6.694, 8.075], [4.389, 6.574, 9.619], [4.485, 11.387, 9.815], [0.02, 10.984, 9.831], [0.046, 2.412, 9.73], [8.869, 6.784, 9.961], [4.558, 2.279, 10.081], [4.63, 8.964, 10.378], [8.741, 13.394, 10.42], [0.001, 4.573, 11.355], [4.312, 4.605, 11.388], [3.102, 13.377, 12.884], [0.894, 8.763, 12.917], [7.67, 13.393, 12.912], [5.256, 2.251, 12.953], [6.667, 4.607, 12.93], [5.423, 8.826, 12.947], [2.13, 4.47, 12.981], [6.507, 11.141, 14.052], [2.054, 11.116, 14.163], [5.334, 0.15, 14.826], [3.14, 2.146, 14.84], [7.576, 2.162, 14.837], [5.47, 6.702, 14.854], [0.905, 13.376, 14.847], [3.19, 8.886, 14.853], [0.985, 6.704, 14.861], [7.685, 8.748, 14.865], [4.324, 11.169, 15.572], [8.714, 11.101, 15.572], [4.298, 4.42, 15.583], [8.759, 4.421, 15.587], [0.881, 2.224, 16.161], [3.231, 6.631, 16.177], [7.697, 6.595, 16.204], [5.357, 2.27, 16.223], [7.644, 13.371, 16.243], [3.189, 13.381, 16.259], [5.382, 8.888, 16.262], [0.913, 8.884, 16.265], [2.05, 11.135, 16.871], [6.519, 11.125, 16.908], [2.056, 4.424, 16.934], [6.524, 4.435, 16.954], [5.368, 6.672, 17.531], [5.353, 13.385, 17.513], [0.908, 6.662, 17.536], [0.874, 13.37, 17.515], [7.689, 8.875, 17.529], [7.68, 2.189, 17.52], [3.223, 8.893, 17.522], [3.203, 2.194, 17.533], [4.285, 11.139, 18.185], [4.286, 4.43, 18.194], [8.753, 11.123, 18.19], [8.762, 4.425, 18.192], [3.173, 6.694, 18.961], [3.162, 13.392, 18.958], [7.641, 6.688, 18.973], [7.63, 13.389, 18.958], [5.407, 8.872, 18.966], [5.405, 2.164, 18.969], [0.943, 8.867, 18.965], [0.936, 2.16, 18.958], [6.523, 11.128, 19.708], [6.524, 4.427, 19.701], [2.054, 11.129, 19.701], [2.056, 4.427, 19.693], [5.444, 6.659, 20.389], [5.437, 13.354, 20.39], [0.98, 6.658, 20.387], [0.971, 13.356, 20.39], [3.133, 8.897, 20.396], [3.131, 2.194, 20.384], [7.603, 8.896, 20.398], [7.602, 2.192, 20.385], [4.286, 11.125, 21.039], [4.288, 4.425, 21.025], [8.753, 11.127, 21.04], [8.755, 4.425, 21.024], [3.138, 6.667, 21.663], [3.133, 13.354, 21.673], [7.601, 6.661, 21.667], [7.598, 13.355, 21.671], [5.443, 8.902, 21.682], [5.447, 2.189, 21.665], [0.974, 8.905, 21.682], [0.974, 2.188, 21.662], [2.053, 11.128, 22.38], [2.055, 4.43, 22.342], [6.522, 11.125, 22.382], [6.522, 4.426, 22.359], [0.936, 6.699, 23.082], [0.94, 13.382, 23.1], [5.413, 6.696, 23.085], [5.406, 13.381, 23.106], [3.168, 8.873, 23.105], [3.173, 2.158, 23.074], [7.635, 8.863, 23.119], [7.638, 2.156, 23.079], [4.29, 11.132, 23.919], [4.303, 4.432, 23.846], [8.753, 11.119, 23.912], [8.746, 4.42, 23.847]]}, "structure_relaxed_in_r2scan": {"lattice_angstrom": [[8.936, 0.0, 0.0], [0.0, 13.403, 0.0], [-0.287, 4.344, 42.099]], "species": ["Si", "Si", "Si", "Si", "Si", "Si", "Si", "Si", "Ta", "Ta", "Ta", "Ta", "Si", "Si", "Si", "Si", "Si", "Si", "Si", "Si", "Si", "Si", "Si", "Si", "Ta", "Ta", "Ta", "Ta", "Ta", "Ta", "Ta", "Ta", "Cd", "Cd", "Te", "Te", "Te", "Te", "Te", "Te", "Te", "Cd", "Cd", "Cd", "Cd", "Te", "Te", "Te", "Te", "Te", "Te", "Zn", "Zn", "Zn", "Zn", "Zn", "Zn", "Te", "Te", "Te", "Te", "Te", "Te", "Cd", "Cd", "Cd", "Cd", "Cd", "Cd", "Te", "Te", "Te", "Te", "Te", "Te", "Zn", "Zn", "Zn", "Zn", "Zn", "Zn", "Te", "Te", "Te", "Te", "Te", "Te", "Cd", "Cd", "Cd", "Cd", "Cd", "Cd", "Te", "Te", "Te", "Te", "Te", "Te", "Zn", "Zn", "Zn", "Zn", "Zn", "Zn", "Te", "Te", "Te", "Te", "Te", "Te", "Cd", "Cd", "Cd", "Cd", "Cd", "Cd", "Te", "Te", "Te", "Te", "Te", "Te", "Zn", "Zn", "Zn", "Zn", "Te", "Te", "Te", "Zn", "Te", "Te", "Te", "Zn", "Si", "Ta", "Ta", "Ta", "Ta", "Ta", "Ta", "Ta", "Ta", "Si", "Si", "Si", "Si", "Si", "Si", "Si", "Si", "Si", "Si", "Si", "Si", "Ta", "Ta", "Ta", "Ta", "Si", "Si", "Si", "Si", "Si", "Si", "Si", "Si", "Si", "Si", "Si", "Si", "Ta", "Ta", "Ta", "Ta", "Ta", "Ta", "Ta", "Ta", "Si", "Si", "Si", "Si", "Si", "Si", "Si", "Si", "Si", "Si", "Si", "Si", "Ta", "Ta", "Ta", "Ta", "Si", "Si", "Si", "Si", "Si", "Si", "Si", "Si", "Si", "Si", "Si", "Si", "Ta", "Ta", "Ta", "Ta", "Ta", "Ta", "Ta", "Ta", "Si", "Si", "Si", "Si"], "cartesian_positions_angstrom": [[5.668, 11.215, -17.406], [1.191, 11.217, -17.389], [3.506, 2.336, -17.396], [7.944, 2.324, -17.392], [7.97, 9.039, -17.387], [5.64, 4.5, -17.375], [3.501, 9.052, -17.358], [1.168, 4.504, -17.348], [2.35, 0.083, -16.804], [6.802, 0.063, -16.766], [2.334, 6.78, -16.768], [6.804, 6.777, -16.746], [1.172, 2.265, -16.122], [3.524, 11.306, -16.111], [5.633, 8.983, -16.062], [3.463, 4.584, -16.067], [7.991, 11.283, -16.087], [7.96, 4.544, -16.049], [1.201, 8.984, -16.061], [5.64, 2.238, -16.084], [0.141, 0.067, -15.439], [0.104, 6.748, -15.389], [4.562, 6.783, -15.384], [4.521, 0.088, -15.283], [3.455, 2.431, -14.749], [1.25, 11.153, -14.719], [7.921, 9.136, -14.751], [5.761, 11.204, -14.727], [5.675, 4.37, -14.727], [7.882, 2.308, -14.694], [1.177, 4.274, -14.593], [3.476, 9.279, -14.607], [6.85, 6.732, -13.539], [2.241, 6.834, -13.511], [3.437, 11.748, -13.016], [1.315, 1.784, -13.016], [7.292, 12.923, -12.938], [3.602, 4.496, -12.695], [0.959, 9.215, -12.652], [5.778, 9.153, -12.648], [7.772, 4.279, -12.583], [5.144, 1.516, -12.476], [6.743, 11.468, -10.344], [2.054, 2.252, -10.202], [6.721, 6.681, -9.866], [4.677, 2.125, -9.522], [0.38, 6.716, -9.375], [4.115, 6.722, -9.403], [4.227, 11.149, -9.347], [0.315, 11.199, -9.342], [8.5, 2.235, -9.215], [-0.001, -0.028, -7.838], [8.946, 4.486, -7.861], [8.957, 8.992, -7.876], [4.473, 13.314, -7.86], [4.466, 4.547, -7.875], [4.464, 8.96, -7.851], [6.702, 0.0, -6.376], [6.702, 4.468, -6.376], [6.702, 8.936, -6.376], [2.234, 13.403, -6.376], [2.234, 4.468, -6.376], [2.234, 8.936, -6.376], [6.702, 11.169, -4.653], [6.702, 2.234, -4.653], [6.702, 6.702, -4.653], [2.234, 11.169, -4.653], [2.234, 2.234, -4.653], [2.234, 6.702, -4.653], [0.0, 11.169, -2.929], [8.936, 2.234, -2.929], [0.0, 6.702, -2.929], [4.468, 11.169, -2.929], [4.468, 2.234, -2.929], [4.468, 6.702, -2.929], [0.0, 0.0, -1.464], [8.936, 4.468, -1.464], [8.936, 8.936, -1.464], [4.468, 13.403, -1.464], [4.468, 4.468, -1.464], [4.468, 8.936, -1.464], [6.702, 0.0, 0.0], [6.702, 4.468, 0.0], [6.702, 8.936, 0.0], [2.234, 13.403, 0.0], [2.234, 4.468, 0.0], [2.234, 8.936, 0.0], [6.702, 11.169, 1.724], [6.702, 2.234, 1.724], [6.702, 6.702, 1.724], [2.234, 11.169, 1.724], [2.234, 2.234, 1.724], [2.234, 6.702, 1.724], [0.0, 11.169, 3.447], [8.936, 2.234, 3.447], [0.0, 6.702, 3.447], [4.468, 11.169, 3.447], [4.468, 2.234, 3.447], [4.468, 6.702, 3.447], [0.0, 0.0, 4.912], [8.936, 4.468, 4.912], [8.936, 8.936, 4.912], [4.468, 13.403, 4.912], [4.468, 4.468, 4.912], [4.468, 8.936, 4.912], [6.702, 0.0, 6.376], [6.702, 4.468, 6.376], [6.702, 8.936, 6.376], [2.234, 13.403, 6.376], [2.234, 4.468, 6.376], [2.234, 8.936, 6.376], [6.729, 11.166, 8.092], [6.576, 2.261, 8.104], [6.801, 6.676, 8.067], [2.251, 11.169, 8.102], [2.433, 2.236, 8.11], [1.972, 6.696, 8.059], [4.38, 6.569, 9.62], [4.495, 11.372, 9.812], [0.021, 11.01, 9.832], [0.038, 2.419, 9.682], [8.854, 6.807, 9.931], [4.528, 2.235, 10.072], [4.643, 8.957, 10.399], [8.725, 13.418, 10.415], [0.039, 4.579, 11.266], [4.244, 4.56, 11.322], [3.136, 13.405, 12.942], [0.848, 8.684, 12.93], [7.673, 13.476, 12.941], [5.168, 2.512, 13.134], [6.714, 4.65, 12.937], [5.375, 8.801, 12.992], [2.101, 4.496, 12.986], [6.542, 11.149, 14.064], [2.046, 11.124, 14.212], [5.373, 0.17, 14.877], [3.13, 2.118, 14.869], [7.584, 2.157, 14.888], [5.481, 6.71, 14.873], [0.937, 13.358, 14.906], [3.142, 8.885, 14.897], [0.997, 6.713, 14.879], [7.648, 8.756, 14.919], [4.308, 11.164, 15.557], [8.724, 11.101, 15.544], [4.289, 4.401, 15.621], [8.777, 4.427, 15.638], [0.886, 2.237, 16.158], [3.238, 6.601, 16.166], [7.706, 6.582, 16.204], [5.354, 2.269, 16.254], [7.67, 13.333, 16.268], [3.223, 13.35, 16.302], [5.352, 8.913, 16.279], [0.875, 8.903, 16.306], [2.052, 11.132, 16.959], [6.519, 11.114, 16.952], [2.064, 4.419, 17.034], [6.53, 4.427, 17.03], [5.363, 6.674, 17.568], [5.372, 13.405, 17.556], [0.905, 6.664, 17.578], [0.893, 13.398, 17.548], [7.669, 8.842, 17.568], [7.692, 2.169, 17.569], [3.202, 8.853, 17.553], [3.205, 2.175, 17.579], [4.291, 11.129, 18.278], [4.295, 4.427, 18.276], [8.746, 11.11, 18.28], [8.764, 4.418, 18.28], [3.166, 6.666, 19.042], [3.17, 13.385, 19.043], [7.635, 6.66, 19.052], [7.637, 13.372, 19.042], [5.398, 8.867, 19.041], [5.412, 2.173, 19.053], [0.933, 8.858, 19.044], [0.944, 2.172, 19.045], [6.516, 11.121, 19.786], [6.522, 4.417, 19.809], [2.05, 11.125, 19.767], [2.057, 4.419, 19.812], [5.439, 6.663, 20.481], [5.447, 13.362, 20.49], [0.971, 6.66, 20.487], [0.98, 13.362, 20.487], [3.123, 8.876, 20.486], [3.14, 2.177, 20.49], [7.591, 8.874, 20.49], [7.606, 2.171, 20.485], [4.283, 11.117, 21.138], [4.29, 4.421, 21.154], [8.753, 11.12, 21.134], [8.757, 4.416, 21.15], [3.127, 6.665, 21.79], [3.13, 13.362, 21.79], [7.596, 6.661, 21.79], [7.6, 13.363, 21.79], [5.437, 8.875, 21.791], [5.45, 2.173, 21.794], [0.97, 8.877, 21.789], [0.981, 2.17, 21.792], [2.051, 11.119, 22.494], [2.055, 4.421, 22.496], [6.52, 11.117, 22.486], [6.521, 4.417, 22.493], [0.931, 6.675, 23.228], [0.94, 13.361, 23.24], [5.406, 6.67, 23.218], [5.41, 13.36, 23.243], [3.159, 8.873, 23.24], [3.17, 2.164, 23.227], [7.626, 8.866, 23.248], [7.643, 2.168, 23.222], [4.286, 11.124, 24.035], [4.293, 4.42, 24.015], [8.748, 11.107, 24.02], [8.751, 4.42, 24.016]]}}], "notes_on_the_results": {"notes": ["in cells 1, 2 and 3 the two interfaces together are rich in the semiconductor's anions, as the search could choose among a face's endings and add atoms; a real contact with fewer to draw on could have another barrier", "at hole barriers under −0.02 eV the Fermi level is inside r²SCAN's own valence band, whose holes may hold the barrier up", "the search could add or remove atoms at the chemical potentials given, as if from a reservoir, and the interface energy includes what that gained; had the two crystals been their only source, with pure elements left over or the alloy's proportions shifted, the same cells would give 2.15 J/m², or less if those elements reacted in turn", "along (001) this ordered alloy is a stack of pure planes, and the search tried only three of each face's four endings, so which parent compound's layer meets the contact, and a surplus of up to a plane, may come from that limit or from only a slight preference"]}, "run_times": ["structure search with the learned potential PET-MAD, 3 runs (220 to 224 atoms): 849 to 1,496 s each on 16 vCPUs (AMD EPYC, Intel Xeon).", "r²SCAN relaxation in our DFT code, 3 runs (220 to 224 atoms): 613 to 1,249 s each on 60 vCPUs (AMD EPYC).", "r²SCAN single point in our DFT code (223 atoms): 738 s on 60 vCPUs (AMD EPYC).", "r²SCAN single point in our DFT code, 2 runs (220 to 224 atoms): 203 to 253 s each on 60 vCPUs (AMD EPYC)."]}